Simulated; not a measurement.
{"formula": "NaCaCeCl6", "space_group": "P-31c", "property": "Bader charges", "method": {"name": "r²SCAN+U (U = 1 eV on Ce), with Bader's analysis of the density", "program": "our DFT code", "known_error": "In our tests on over 100 crystals, our DFT code's and VASP's mean charges of an element differed by 0.01 e in the median, and by about 0.3 e at most, in perchlorates, where our DFT code's match a calculation with all the electrons."}, "notes": ["A Bader charge is not an oxidation state: in a salt it's usually smaller, and in an alloy it also counts how the atoms share the space.", "Our own script averages the atoms' charges, and gives any maximum of the density on a bond between two like atoms of a non-metal or metalloid to those atoms.", "The remaining notes are on the crystal's structure and ground state.", "In our tests on UO₂, CeO₂ and CeF₃, the gap in r²SCAN+U was about 1 to 3 eV too narrow (against the measured gaps in Chen and Kaltsoyannis, J. Phys. Chem. C 126, 11426, 2022; Lukens et al., Chemical Science, 2023; and Itoh et al., Journal of Luminescence, 2009).", "r²SCAN+U can choose the wrong magnetic order, or give one to a crystal that really has none."], "caution": "The crystal's structure or ground state is in some doubt; see the notes after the results.", "values": {"mean_charges_e": {"Na": 0.9, "Ca": 1.6, "Ce": 2.1, "Cl": -0.77}, "mean_basin_volumes_Å3": {"Na": 10.2, "Ca": 13.2, "Ce": 20.2, "Cl": 36.1}}, "structure": {"cell": {"a": 7.085, "c": 12.114}, "sites": [["Na", "2b", 0, 0, 0], ["Ca", "2c", "1/3", "2/3", 0.25], ["Ce", "2d", "2/3", "1/3", 0.25], ["Cl", "12i", 0.0039, 0.3469, 0.1273]], "relaxed_in": "r²SCAN+U (U = 1 eV on Ce)", "starting_structure": "a calculated one from the Alexandria database"}, "ground_state": {"method": "r²SCAN+U", "program": "our DFT code", "energy_above_hull_meV_per_atom": 38, "magnetic_order": "ferromagnetic", "kind_of_order_is_decided_in_this_method": false}, "notes_on_the_results": {"notes": ["The remaining notes are on the crystal's structure and ground state.", "The magnetic order is undecided, since the lowest states are too close to rank with confidence. The spins lie 7.1 Å or more apart and hardly couple, so they would be paramagnetic at all but the lowest temperatures."]}, "run_times": {"this_property": ["Our DFT code, r²SCAN+U single point with Bader charges (18 atoms, 75 k-points, spin-polarised): 23 s on 16 vCPUs (Intel Xeon)."]}}